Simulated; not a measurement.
{"formula": "Sc3Mn2RuGe3", "space_group": "Amm2", "property": "Bader charges", "method": {"name": "r²SCAN, with Bader's analysis of the density", "program": "our DFT code", "known_error": "In our tests on over 100 crystals, our DFT code's and VASP's mean charges of an element differed by 0.01 e in the median, and by about 0.3 e at most, in perchlorates, where our DFT code's match a calculation with all the electrons."}, "notes": ["Sites are numbered by element in the order of the structure's list, and are given only where an element's atoms differ by 0.05 e or more.", "A Bader charge is not an oxidation state: in a salt it's usually smaller, and in an alloy it also counts how the atoms share the space.", "Our own script averages the atoms' charges, and gives any maximum of the density on a bond between two like atoms of a non-metal or metalloid to those atoms.", "Electrons between the atoms, as in an electride, count as an atom's unless the density has a maximum there.", "The remaining notes are on the crystal's structure and ground state.", "r²SCAN can give a metal moments that are too large, or that the real one lacks, and can choose the wrong order."], "values": {"mean_charges_e": {"Sc": 1.55, "Mn": 0.27, "Ru": -0.99, "Ge": -1.4}, "charges_of_unlike_sites_e": {"Ge1": -1.03, "Ge2": -1.58}, "mean_basin_volumes_Å3": {"Sc": 11.3, "Mn": 14.9, "Ru": 20.8, "Ge": 22.9}}, "structure": {"cell": {"a": 3.968, "b": 11.635, "c": 6.633}, "sites": [["Sc", "2a", 0, 0, 0], ["Sc", "4d", 0, 0.2039, 0.355], ["Mn", "4e", 0.5, 0.1199, 0.6823], ["Ru", "2b", 0.5, 0, 0.3286], ["Ge", "2a", 0, 0, 0.5652], ["Ge", "4e", 0.5, 0.1659, 0.065]], "relaxed_in": "r²SCAN", "starting_structure": "a calculated one from the Open Quantum Materials Database"}, "ground_state": {"method": "r²SCAN", "program": "our DFT code", "energy_above_hull_meV_per_atom": 0, "magnetic_order": "antiferromagnetic"}, "run_times": {"this_property": ["Our DFT code, r²SCAN single point with Bader charges (18 atoms, 270 k-points, spin-polarised): 56 s on 16 vCPUs (AMD EPYC)."]}}